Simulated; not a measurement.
{"formula": "BaPd3Rh4O12", "space_group": "Im-3", "property": "plasma frequency and Fermi velocity", "method": {"name": "r²SCAN", "program": "The DFT code and BoltzTraP2 26.3.1", "known_error": "In our tests on 28 metals, its plasma frequencies missed the measured ones by 13% in the median and were mostly too high, most of all in the magnets Fe and FeSn, at 1.7 and 2.6 times the measured."}, "notes": ["BoltzTraP2 interpolated the bands from 347 irreducible k-points. The sums over the Fermi surface are at 300 K, without spin–orbit coupling. The plasma frequency is Drude's, unscreened. All electrons are taken to have one mean free path λ, which isn't calculated. Correlations that make electrons heavier are left out.", "These are the figures of the magnetic order that is given, and can change much with that order.", "The remaining notes are on the crystal's structure and ground state.", "Without a U, r²SCAN can turn an insulating oxide or halide with moments into a metal.", "r²SCAN can give a metal moments that are too large, or that the real one lacks, and can choose the wrong order."], "values": {"plasma_frequency_eV": 1.47, "rms_fermi_velocity_1e5_m_per_s": 1.38, "resistivity_times_mean_free_path_1e-16_ohm_m2": 35.1, "spin_polarisation_of_current_percent": -41}, "structure": {"cell": {"a": 7.6}, "sites": [["Ba", "2a", 0, 0, 0], ["Pd", "6b", 0, 0.5, 0.5], ["Rh", "8c", 0.25, 0.25, 0.25], ["O", "24g", 0, 0.1812, 0.3115]], "relaxed_in": "r²SCAN", "starting_structure": "a calculated one from the Alexandria database"}, "ground_state": {"method": "r²SCAN", "program": "dft", "energy_above_hull_meV_per_atom": 60, "magnetic_order": "ferromagnetic"}, "notes_on_the_results": {"notes": ["The mean plasma frequency is 0.80 eV for the majority spin and 1.24 eV for the minority spin, which add in squares. In these sums the two spins have 0.06 and 0.42 states per eV and atom, with root-mean-square velocities of 2.20 and 1.24 × 10⁵ m/s. With one relaxation time, the current's spin polarisation is 41%, in favour of the minority spin."]}, "run_times": {"this_property": ["r²SCAN single point with band energies, 7 runs (20 atoms, 8×8×8 k-mesh, spin-polarised): from 23 s (bands at 24 k-points) to 76 s (bands at 320 k-points) on 16 vCPUs, summing to 5.3 min.", "BoltzTraP2, band interpolation and Boltzmann transport, 4 runs (20 atoms): from 5 s (16 bands, 24 irreducible k-points) to 7 s (17 bands, 347 irreducible k-points) on 4 vCPUs (AMD EPYC), summing to 23 s.", "Together these used 86 vCPU-minutes."]}}